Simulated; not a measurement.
{"formula": "Co2FeSi", "space_group": "Fm-3m", "property": "relaxed structure and ground state", "method": {"name": "revPBE+D3", "program": "dft", "in_general": "The crystal is relaxed with density functional theory in a plane-wave PAW code, using revPBE+D3, with spin. That is revPBE, a GGA functional, with the D3(BJ) correction for dispersion forces. DFT starts from a learned potential's guess (PET-MAD or PET-OMat) where that lies near the starting structure, and from the starting structure too where the guess goes far. A few collinear magnetic orders are tried wherever a moment survives, and the relaxation keeps the starting symmetry unless such an order lowers it. All this is at 0 K, for perfectly ordered crystals, without zero-point energy, spin–orbit coupling or a Hubbard U."}, "values": {"volume_Å3_per_atom": 10.65, "density_g_per_cm3": 7.86, "formation_energy_eV_per_atom": -0.457, "band_gap_eV": 0.0, "magnetic_order": "ferromagnetic", "net_spin_moment_μB_per_formula_unit": 5.4, "largest_atomic_spin_moment_μB": 2.73}, "structure": {"cell": {"a": 5.545}, "sites": [["Co", "8c", 0.25, 0.25, 0.25], ["Fe", "4a", 0, 0, 0], ["Si", "4b", 0.5, 0.5, 0.5]], "relaxed_in": "revPBE+D3", "starting_structure": "a calculated one from the Materials Project", "before_relaxation": {"space_group": "Fm-3m", "cell": {"a": 5.599}, "sites": [["Co", "8c", 0.25, 0.25, 0.25], ["Fe", "4a", 0, 0, 0], ["Si", "4b", 0.5, 0.5, 0.5]]}}, "notes_on_the_results": {"notes": ["Relaxed Co₂FeSi: space group Fm-3m, 4 atoms in the primitive cell, 10.65 Å³ per atom, 7.86 g/cm³", "Neighbours: Co has 4 Si at 2.40 Å, 4 Fe at 2.40 Å and 6 Co at 2.77 Å. Fe has 8 Co at 2.40 Å and 6 Si at 2.77 Å. Si has 8 Co at 2.40 Å and 6 Fe at 2.77 Å. The shortest Fe–Fe distance is 3.92 Å and Si–Si 3.92 Å.", "Formation energy: −0.457 eV per atom, from ferromagnetic hcp Co (space group P6_3/mmc), ferromagnetic bcc Fe (space group Im-3m) and Si (space group Fd-3m).", "Magnetism: ferromagnetic, with a net moment of 5.40 μB per formula unit (μ₀M = 1.476 T). The moments within atomic spheres, whose radii are about 0.4 of each atom's shortest bond and so grow with it, are Co 1.35, Fe 2.73 μB.", "This is the lowest state found from nine collinear starts. On the structure relaxed from parallel spins, rougher runs with fewer k-points give the states these energies in meV per Co or Fe atom, by the share of pairs that are opposed: parallel, 0; 1/4 of Co–Fe at 2.40 Å and 1/3 of Co–Co at 2.77 Å (1.0 μB on Co), +84; 1/4 of Co–Fe at 2.40 Å and half of Co–Co at 2.77 Å (0.9 μB on Co), +95. With each relaxed and with the full k-points, the best other state of short period lies 85 meV per Co or Fe atom higher. An order that turns over less often, as with two layers up and two down, or unevenly, as with one spin in four, lies closer to parallel spins, at +72 meV per Co or Fe atom with the full k-points, but isn't counted as the best other state. The list leaves out further states, from +134 up.", "Band gap (revPBE+D3): none, so it is a metal. The density of states at the Fermi level, averaged over about 0.1 eV, is 0.78 per eV per atom. Its spin polarisation is 55%, in favour of the minority spin."]}, "run_times": {"this_calculation": ["revPBE+D3 single point, 9 runs: from 4 s (4 atoms, 6×6×6 k-mesh, spin-polarised) to 14 s (16 atoms, 256 k-points, spin-polarised, light settings) on 4 vCPUs (AMD EPYC), summing to 73 s.", "revPBE+D3 single point (16 atoms, 550 k-points, spin-polarised): 18 s on 16 vCPUs (Intel Xeon).", "revPBE+D3 relaxation, 2 runs (4 atoms, spin-polarised): 9 s (1,024 k-points, 6 steps) and 15 s (17×17×17 k-mesh, 5 steps) on 4 vCPUs (AMD EPYC).", "revPBE+D3 relaxation, 4 runs (spin-polarised): from 6 s (8 atoms, 500 k-points, 7 steps) to 17 s (8 atoms, 480 k-points, 8 steps) on 16 vCPUs (AMD EPYC), summing to 51 s.", "revPBE+D3 single point, 3 runs (spin-polarised, light settings): from 6 s (4 atoms, 9×9×9 k-mesh) to 18 s (8 atoms, 512 k-points) on 4 vCPUs (AMD EPYC), summing to 36 s.", "revPBE+D3 single point with band energies (4 atoms, 17×17×17 k-mesh, bands at 177 k-points, spin-polarised): 13 s on 4 vCPUs (AMD EPYC).", "s-dftd3, D3 dispersion energies at several volumes (4 atoms): 1 s on 4 vCPUs (Intel Xeon).", "Together these used 28 vCPU-minutes."]}}